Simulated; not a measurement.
{"formula": "ZrCu2Al2", "space_group": "P4/nmm", "property": "relaxed structure and formation energy", "method": {"name": "r²SCAN", "program": "dft", "known_error": "On alloys and other crystals with few anions or none in our tests, it missed measured formation enthalpies by 0.05 eV per atom and volumes by 1.5% on average. Its competing phases and elements may have used any of our builds. Put on one zero, their energies agreed within 0.13 meV per atom in nine of ten, but about one magnetic run in fifty ended in another state."}, "notes": ["A learned potential took the relaxation's first steps, and DFT finished it. No distortion of lower symmetry was looked for, except any that an order of spins or orbitals brings, so the crystal may be unstable against one.", "The hull is built from a list of measured and predicted phases of these elements, in the same method. Most of those were relaxed by a learned potential and then loosely by DFT, which in a few left the potential's cell as it was.", "In our tests the cohesive energies of 22 transition metals missed by 0.4 eV per atom on average, and a compound carries its elements' errors in proportion.", "The states at the Fermi level are averaged over about 0.1 eV.", "A label such as Cu1 counts that element's sites, in the structure's order.", "The formation energy is relative to ω-Zr (lower in r²SCAN than its usual form), fcc Cu and fcc Al.", "Our list of phases has no other structure of this formula, so none was compared."], "structure": {"origin_choice": 2, "cell": {"a": 3.938, "c": 10.01}, "sites": [["Zr", "2c", 0.25, 0.25, 0.2505], ["Cu", "2a", 0.75, 0.25, 0], ["Cu", "2c", 0.25, 0.25, 0.6384], ["Al", "2b", 0.75, 0.25, 0.5], ["Al", "2c", 0.25, 0.25, 0.8661]], "relaxed_in": "r²SCAN", "before_relaxation": {"source": "a calculated one from the Alexandria database", "space_group": "P4/nmm", "origin_choice": 2, "cell": {"a": 3.912, "c": 10.366}, "sites": [["Zr", "2c", 0.25, 0.25, 0.2527], ["Cu", "2a", 0.75, 0.25, 0], ["Cu", "2c", 0.25, 0.25, 0.6401], ["Al", "2b", 0.75, 0.25, 0.5], ["Al", "2c", 0.25, 0.25, 0.8622]]}}, "values": {"formation_energy_eV_per_atom": -0.366, "energy_above_hull_meV_per_atom": 78, "cohesive_energy_eV_per_atom": 4.5, "band_gap_eV": 0.0, "states_at_fermi_level_per_eV_per_atom": 0.44, "unenhanced_sommerfeld_coefficient_mJ_per_K2_per_mol_of_atoms": 1.04, "density_g_per_cm3": 5.83, "volume_Å3_per_atom": 15.52, "magnetic_order": "none", "dimensions_of_bonding": 3, "is_polar": false, "nearest_neighbours_Å": {"Cu–Al": 2.28, "Zr–Cu": 3.0}, "neighbours": {"Zr": "8 Cu (4 at 3.00 and 4 at 3.19 Å) and 8 Al (4 at 3.02 and 4 at 3.18 Å)", "Cu1": "4 Al at 2.38 Å, 4 Cu at 2.78 Å and 4 Zr at 3.19 Å [distorted cuboctahedron]", "Cu2": "5 Al (1 at 2.28 and 4 at 2.41 Å) and 4 Zr at 3.00 Å", "Al1": "4 Cu at 2.41 Å, 4 Al at 2.78 Å and 4 Zr at 3.18 Å [distorted cuboctahedron]", "Al2": "5 Cu (1 at 2.28 and 4 at 2.38 Å) and 4 Zr at 3.02 Å"}, "shortest_distances_of_other_pairs_Å": {"Zr–Zr": 3.94}, "lowest_mixture_of_other_formulas": [{"formula": "ZrCuAl2", "space_group": "R-3m", "share_of_atoms": 0.443, "formation_energy_eV_per_atom": -0.521, "structure_is_from": "Alexandria"}, {"formula": "Zr6Cu16Al7", "space_group": "Fm-3m", "share_of_atoms": 0.357, "formation_energy_eV_per_atom": -0.39, "structure_is_from": "the Materials Project"}, {"formula": "ZrCu6Al6", "space_group": "Immm", "share_of_atoms": 0.2, "formation_energy_eV_per_atom": -0.373, "structure_is_from": "Alexandria"}], "energy_above_that_mixture_meV_per_atom": 78}, "notes_on_the_results": {"notes": ["No lower state came from starting with parallel or opposed spins."]}, "run_times": {"relaxation_and_ground_state": ["The learned potential PET-MAD, first guess at the structure, which DFT may not use (10 atoms): 13 s on 4 vCPUs (AMD EPYC).", "r²SCAN single point, 11 runs: from 6 s (10 atoms, 256 k-points, light settings) to 20 s (20 atoms, 98 k-points, spin-polarised, light settings) on 4 vCPUs, summing to 2.0 min.", "r²SCAN single point, 2 runs (20 atoms, spin-polarised, light settings): 13 s (128 k-points) and 16 s (100 k-points) on 16 vCPUs (AMD EPYC).", "r²SCAN relaxation (10 atoms, 256 k-points, 6 steps): 20 s on 4 vCPUs (AMD EPYC).", "r²SCAN relaxation (10 atoms, 588 k-points, 5 steps): 13 s on 16 vCPUs (AMD EPYC).", "r²SCAN single point with band energies (10 atoms, 294 k-points, bands at 149 k-points): 7 s on 16 vCPUs (AMD EPYC).", "Together these used 23 vCPU-minutes."]}}